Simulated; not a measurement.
{"material": "amorphous SiO₂/largely crystalline HfO₂ with an oxide layer of 50% Ce and 50% Sr", "family": "dipole layers between amorphous silica and largely crystalline hafnia", "design": {"dopant": "Sr", "codopant": "Ce", "share": 50}, "added_cations_1e14_per_cm2": {"Ce": 3.63, "Sr": 3.63}, "method": "Learned potentials made this structure. NEP89 quenched the two films, and PET-MAD relaxed them, and then, with every mass set to 25 u, melted the middle of the stack at 5000 K, held it at 3200 K for 4.5 ps, cooled it to 1400 K in 9 ps and then to 100 K, and relaxed it. r²SCAN at 500 eV (PAW, Γ point, dipole correction) then relaxed it for up to 12 steps, towards 0.12 eV/Å. Atoms tagged 0 stayed where the potentials put them, and those tagged 2 moved as one body. The undoped stacks' and crystalline oxides' values were calculated beforehand in the DFT code, with the same PAW files. A threshold shift is the vacuum step of a blank, which is the same stack with a layer of HfO₂, less this stack's.", "check_against_measurements": "This method missed its check: for six elements, differences between mean shifts were 0.32 V off, where 0.25 was allowed and predicting no change gives 0.44. That supports a large change's direction, and not its size. The other quantities are unchecked. No measured shift was compared for Ce. Measured with Sr alone, in other stacks: the most negative of five caps of unknown dose (Kirsch et al., Applied Physics Letters, 2008), whose shifts were 0.25 to 0.6 V in size (Sivasubramani et al., VLSI Symposium 2007).", "limits": "There is no silicon channel, gate metal or fixed charge, and the layer was put at the interface by hand. The potentials have no explicit long-range electrostatics. PET-MAD's energies favour large dipoles more than r²SCAN's do, so it probably exaggerates differences between layers. The slab's free faces can set its gap. The melt's height is fixed by an assumed volume for each oxide, which the added thickness mostly repeats.", "note": "This is one small glass. Its step scatters from glass to glass by 0.6 to 1.2 V, depending on the layer, so only the mean of many is a prediction. A state's shares are as the DFT code divides it among the atoms, and another division would give other shares.", "zero_of_the_shifts": "The blank only adds HfO₂ to HfO₂, which should shift nothing, yet its vacuum step lies 0.26 ± 0.05 V from that of the stack with no layer, for an unknown cause. So the zero of these shifts is unsure by about that much, and those from the blank were mostly more negative than the measured ones.", "threshold_shift_of_all_cells_V": {"mean": -0.709, "standard_error": 0.071, "cells": 123, "mean_from_the_stack_with_no_layer": -0.44}, "r2SCAN": {"vacuum_step_hafnia_less_silica_eV": -0.203, "slab_gap_eV": 1.787, "highest_filled_state_shares": {"O": 0.93, "Si": 0.0, "Hf": 0.05, "Sr": 0.0, "Ce": 0.02}, "lowest_empty_state_shares": {"O": 0.04, "Si": 0.0, "Hf": 0.0, "Sr": 0.0, "Ce": 0.96}, "threshold_shift_V": -0.713, "largest_force_left_eV_per_angstrom": 0.104, "dopants": {"Ce": {"effective_coordination_number": 5.18, "oxygen_bond_angstrom": 2.245, "share_of_its_oxygens_on_Si": 0.57, "share_of_its_oxygens_on_Hf": 0.38}, "Sr": {"effective_coordination_number": 5.19, "oxygen_bond_angstrom": 2.524, "share_of_its_oxygens_on_Si": 0.68, "share_of_its_oxygens_on_Hf": 0.41}}, "Si_O_Si_bridges": 40, "oxygens_on_one_Si": 16, "O_O_bonds": 0}, "structure_from_the_learned_potentials": {"cell_angstrom": [10.5, 10.5, 30.0], "elements": "O O O O O O O O O O Si O O Si O Si O Si Si Si O O Si O Si Si O O O O O O O O O Si Si Si Si O O O O Si Si Si Si O O O O O O Si O Si Si Si O Si Si O O O Si O O O O O O O O O Hf O O Hf O O O O Hf Hf O Hf Hf O O O O O O O Hf Hf Hf O O O Hf O O O O Hf O O O O O Hf Hf O O O O Hf O O O Hf Hf O O Hf Hf O O O Hf O Hf O O Hf Hf O Hf O Hf O O O O Sr O Sr O O Sr O Ce Ce O O Ce O O O Ce O O Sr", "tags": "11111101011001100110110011000111111010000000110010101101010001010100000021221212222211112112111112211221111222121222221121212211222221111121221111111111111111111111", "positions_angstrom": [[6.074, 7.915, 16.066], [6.685, 3.519, 14.633], [8.728, 9.836, 10.768], [0.708, 0.138, 10.852], [1.427, 4.806, 11.255], [8.198, 2.627, 18.994], [4.453, 9.65, 6.99], [9.771, 0.987, 12.918], [8.537, 1.467, 6.541], [7.56, 6.99, 10.49], [0.291, 5.237, 12.349], [7.376, 3.233, 5.228], [0.946, 4.693, 7.23], [3.121, 9.846, 13.734], [5.448, 10.414, 10.559], [6.876, 3.673, 9.152], [5.668, 2.308, 6.753], [5.535, 9.914, 12.092], [2.436, 4.086, 10.244], [7.638, 4.477, 6.269], [7.71, 4.471, 10.271], [6.916, 2.115, 9.74], [7.037, 1.801, 6.014], [3.736, 7.984, 9.049], [8.489, 0.362, 16.682], [9.956, 10.142, 9.819], [4.227, 7.091, 6.642], [0.634, 2.072, 6.822], [2.06, 8.692, 7.124], [0.214, 9.049, 12.885], [3.184, 5.359, 9.413], [9.663, 5.919, 11.376], [6.396, 0.461, 12.921], [10.174, 4.054, 13.171], [0.849, 6.467, 13.273], [10.15, 5.696, 7.254], [0.916, 7.925, 13.914], [1.544, 3.213, 7.56], [5.978, 0.838, 9.401], [6.539, 0.26, 5.637], [0.088, 8.867, 8.956], [5.784, 6.479, 8.619], [7.687, 3.846, 7.767], [4.573, 2.698, 7.879], [6.381, 6.913, 11.639], [4.35, 6.51, 9.508], [0.469, 8.68, 7.374], [9.09, 5.178, 6.129], [4.906, 6.625, 11.004], [5.279, 3.87, 8.794], [6.28, 8.477, 12.193], [10.352, 9.984, 6.598], [3.441, 3.097, 10.931], [0.533, 0.126, 12.506], [9.738, 0.863, 8.729], [5.164, 4.377, 17.65], [5.798, 6.813, 7.012], [8.669, 5.848, 10.155], [4.536, 1.378, 8.835], [9.944, 0.983, 7.128], [3.575, 8.362, 7.46], [6.59, 5.852, 12.8], [6.461, 5.6, 6.183], [5.485, 2.828, 18.048], [6.073, 9.755, 6.853], [8.309, 10.37, 15.139], [9.519, 5.755, 8.747], [6.605, 8.215, 6.701], [3.15, 3.108, 7.219], [6.627, 10.364, 8.269], [1.504, 2.949, 9.147], [10.481, 7.232, 6.857], [4.615, 1.331, 22.954], [1.977, 0.45, 13.195], [1.112, 8.052, 24.344], [1.11, 9.306, 22.761], [6.421, 5.402, 17.44], [6.361, 5.467, 23.243], [2.799, 5.01, 21.148], [1.115, 6.58, 22.956], [6.361, 4.092, 24.714], [8.109, 9.308, 22.761], [9.862, 5.469, 23.244], [4.614, 2.8, 24.345], [4.783, 0.139, 19.117], [1.101, 3.876, 20.5], [9.83, 1.337, 19.299], [9.749, 7.953, 20.952], [8.112, 6.583, 22.954], [9.999, 6.887, 17.436], [1.12, 7.697, 19.266], [1.115, 4.054, 22.764], [2.837, 10.019, 20.841], [6.362, 0.001, 21.089], [0.739, 8.534, 17.401], [0.922, 9.134, 20.655], [2.713, 0.98, 19.026], [2.864, 1.652, 24.771], [2.862, 4.093, 24.722], [9.962, 0.014, 21.055], [8.112, 3.841, 20.662], [9.857, 1.654, 24.771], [2.864, 6.904, 24.772], [6.289, 2.742, 20.693], [8.133, 0.096, 19.323], [6.371, 6.521, 19.388], [9.352, 9.528, 17.234], [6.362, 9.344, 24.719], [8.113, 1.336, 22.945], [4.612, 6.582, 22.952], [7.981, 7.752, 19.009], [9.86, 0.218, 23.244], [4.53, 3.941, 20.696], [6.361, 6.901, 24.771], [9.862, 6.904, 24.77], [4.618, 9.307, 22.759], [4.609, 4.055, 22.763], [2.862, 0.218, 23.244], [6.31, 5.275, 21.075], [9.923, 5.216, 21.181], [1.111, 1.33, 22.961], [4.828, 9.226, 20.587], [4.614, 8.052, 24.343], [0.945, 10.232, 18.86], [2.862, 9.345, 24.713], [8.112, 2.802, 24.34], [6.507, 1.358, 19.174], [9.865, 2.702, 20.843], [8.112, 4.06, 22.758], [6.367, 1.651, 24.768], [8.111, 8.052, 24.345], [9.861, 4.095, 24.715], [6.364, 0.215, 23.243], [3.281, 2.485, 20.29], [2.67, 8.488, 16.955], [9.847, 6.483, 19.474], [8.061, 9.077, 20.637], [4.892, 7.975, 18.962], [1.112, 2.803, 24.348], [8.167, 5.268, 19.27], [2.863, 5.465, 23.248], [9.857, 9.345, 24.716], [0.488, 4.872, 18.937], [8.346, 7.891, 13.942], [6.383, 7.933, 20.981], [5.078, 1.932, 15.683], [3.954, 9.754, 12.326], [8.178, 3.013, 12.774], [4.45, 4.353, 16.204], [6.901, 0.61, 17.135], [2.959, 0.913, 10.621], [1.126, 2.294, 19.062], [6.159, 5.443, 14.96], [8.323, 7.784, 16.109], [3.315, 0.822, 17.216], [4.58, 5.087, 19.012], [4.554, 9.24, 16.971], [4.118, 10.288, 14.868], [0.301, 8.169, 15.367], [2.473, 8.394, 13.954], [8.317, 9.671, 13.078], [9.478, 1.56, 17.132], [8.18, 5.754, 15.526], [9.142, 4.137, 17.112]]}, "structure_after_r2SCAN": {"cell_angstrom": [10.5, 10.5, 30.0], "elements": "O O O O O O O O O O Si O O Si O Si O Si Si Si O O Si O Si Si O O O O O O O O O Si Si Si Si O O O O Si Si Si Si O O O O O O Si O Si Si Si O Si Si O O O Si O O O O O O O O O Hf O O Hf O O O O Hf Hf O Hf Hf O O O O O O O Hf Hf Hf O O O Hf O O O O Hf O O O O O Hf Hf O O O O Hf O O O Hf Hf O O Hf Hf O O O Hf O Hf O O Hf Hf O Hf O Hf O O O O Sr O Sr O O Sr O Ce Ce O O Ce O O O Ce O O Sr", "tags": "11111101011001100110110011000111111010000000110010101101010001010100000021221212222211112112111112211221111222121222221121212211222221111121221111111111111111111111", "positions_angstrom": [[6.105, 7.386, 16.037], [6.621, 3.186, 14.626], [8.723, 9.828, 10.763], [0.719, 0.054, 10.908], [1.446, 4.753, 11.229], [8.223, 2.115, 19.102], [4.453, 9.65, 6.99], [9.795, 0.728, 13.053], [8.537, 1.467, 6.541], [7.537, 6.923, 10.565], [0.253, 5.094, 12.287], [7.376, 3.233, 5.228], [0.946, 4.693, 7.23], [3.175, 9.6, 13.747], [5.498, 10.437, 10.602], [6.876, 3.673, 9.152], [5.668, 2.308, 6.753], [5.598, 9.86, 12.114], [2.455, 4.068, 10.213], [7.638, 4.477, 6.269], [7.735, 4.442, 10.265], [6.919, 2.113, 9.727], [7.037, 1.801, 6.014], [3.736, 7.984, 9.049], [8.506, -0.148, 16.777], [9.961, 10.135, 9.834], [4.227, 7.091, 6.642], [0.634, 2.072, 6.822], [2.06, 8.692, 7.124], [0.264, 8.815, 12.877], [3.18, 5.354, 9.376], [9.722, 5.941, 11.341], [6.493, 0.351, 12.973], [10.07, 3.84, 12.932], [0.838, 6.202, 13.34], [10.15, 5.696, 7.254], [0.957, 7.684, 13.915], [1.544, 3.213, 7.56], [5.978, 0.838, 9.401], [6.539, 0.26, 5.637], [0.088, 8.867, 8.956], [5.784, 6.479, 8.619], [7.687, 3.846, 7.767], [4.573, 2.698, 7.879], [6.341, 6.805, 11.701], [4.344, 6.502, 9.502], [0.469, 8.68, 7.374], [9.09, 5.178, 6.129], [4.883, 6.584, 11.0], [5.279, 3.87, 8.794], [6.277, 8.389, 12.224], [10.352, 9.984, 6.598], [3.487, 3.094, 10.888], [0.561, -0.085, 12.57], [9.738, 0.863, 8.729], [5.23, 3.902, 17.729], [5.798, 6.813, 7.012], [8.674, 5.826, 10.171], [4.536, 1.378, 8.835], [9.944, 0.983, 7.128], [3.575, 8.362, 7.46], [6.471, 5.738, 12.86], [6.461, 5.6, 6.183], [5.608, 2.356, 18.076], [6.073, 9.755, 6.853], [8.326, 9.914, 15.214], [9.519, 5.755, 8.747], [6.605, 8.215, 6.701], [3.15, 3.108, 7.219], [6.627, 10.364, 8.269], [1.504, 2.949, 9.147], [10.481, 7.232, 6.857], [4.639, 0.783, 23.053], [2.0, 0.215, 13.282], [1.136, 7.504, 24.443], [1.134, 8.758, 22.86], [6.482, 4.927, 17.495], [6.385, 4.919, 23.342], [2.815, 4.472, 21.231], [1.139, 6.032, 23.055], [6.385, 3.545, 24.813], [8.133, 8.76, 22.86], [9.886, 4.921, 23.343], [4.638, 2.252, 24.444], [4.821, -0.395, 19.184], [1.082, 3.395, 20.589], [9.858, 0.838, 19.408], [9.796, 7.434, 21.05], [8.136, 6.035, 23.053], [10.055, 6.434, 17.462], [1.151, 7.194, 19.344], [1.139, 3.506, 22.863], [2.874, 9.497, 20.933], [6.383, -0.53, 21.181], [0.804, 8.072, 17.488], [0.954, 8.621, 20.751], [2.765, 0.465, 19.107], [2.888, 1.105, 24.87], [2.886, 3.546, 24.821], [9.997, -0.508, 21.144], [8.129, 3.332, 20.757], [9.881, 1.106, 24.87], [2.888, 6.356, 24.871], [6.318, 2.223, 20.784], [8.161, -0.41, 19.429], [6.426, 6.014, 19.486], [9.368, 9.027, 17.314], [6.386, 8.796, 24.818], [8.137, 0.788, 23.044], [4.636, 6.034, 23.051], [8.048, 7.237, 19.134], [9.884, -0.33, 23.344], [4.568, 3.435, 20.797], [6.385, 6.354, 24.87], [9.886, 6.356, 24.869], [4.642, 8.759, 22.858], [4.633, 3.507, 22.862], [2.886, -0.33, 23.343], [6.354, 4.754, 21.172], [9.949, 4.716, 21.258], [1.135, 0.783, 23.06], [4.866, 8.709, 20.669], [4.638, 7.504, 24.442], [0.976, 9.721, 18.934], [2.886, 8.797, 24.812], [8.136, 2.254, 24.439], [6.53, 0.849, 19.273], [9.874, 2.189, 20.952], [8.136, 3.512, 22.857], [6.391, 1.103, 24.867], [8.135, 7.504, 24.444], [9.885, 3.548, 24.814], [6.388, -0.333, 23.342], [3.442, 1.928, 20.316], [2.739, 8.03, 17.036], [9.873, 5.998, 19.536], [8.1, 8.558, 20.738], [4.984, 7.49, 18.998], [1.136, 2.256, 24.447], [8.193, 4.756, 19.348], [2.887, 4.918, 23.347], [9.881, 8.797, 24.815], [0.467, 4.348, 18.998], [8.504, 7.548, 13.852], [6.409, 7.405, 21.072], [5.139, 1.527, 15.752], [4.009, 9.701, 12.334], [8.106, 2.669, 12.767], [4.456, 3.92, 16.315], [6.91, 0.056, 17.226], [2.978, 0.899, 10.705], [1.177, 1.774, 19.23], [6.071, 5.1, 15.038], [8.471, 7.317, 16.027], [3.377, 0.358, 17.297], [4.662, 4.583, 19.11], [4.65, 8.761, 17.029], [4.18, 9.925, 14.91], [0.396, 7.893, 15.399], [2.525, 8.135, 13.86], [8.367, 9.382, 13.107], [9.47, 1.072, 17.218], [8.176, 5.332, 15.525], [9.041, 3.668, 17.204]]}, "run_times": ["melt and quench of 2 cells with the learned potential PET-MAD, 64 runs (164 atoms): 2,319 to 6,924 s each on 4 vCPUs (AMD EPYC, Intel Xeon).", "r²SCAN relaxation, 128 runs (164 atoms): 512 to 8,379 s each on 16 vCPUs (AMD EPYC, Intel Xeon).", "HSE06 single point, 4 runs (164 atoms): 915 to 1,430 s each on 16 vCPUs (Intel Xeon)."]}